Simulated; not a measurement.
{"series": "A film of tetragonal (P4mm) KNbO₃ (001), 17 cation planes thick, at the polar bulk's lattice, between Rh(001) electrodes", "what_changes": "the film's endings", "about": "These values are gathered from the members' own records, and the series may have further members that aren't given here. A pair of members is compared in the methods that have both. The methods disagree on it if two put it in opposite orders, each by more than any stated margin, and it's otherwise too close to tell if one is within that margin. Signs are counted likewise. A percentage is null where the mean size is within the margin. Agreement between methods doesn't show that they're right.", "quantities": [{"quantity": "the electron barrier at the top electrode, with the polarisation pointing towards it, with HSE06's band edges, in eV", "methods_and_checks": ["Each is a shorted, periodic stack at 0 K, relaxed in r²SCAN+rVV10 in VASP from one domain, with interfaces that the learned potential PET-MAD proposed. The other methods are single points on that structure. The electrodes are strained onto the film, by amounts and in cells that can differ between members. An alloy is one ordered arrangement. A stack with an electrode of pure Fe, Co or Ni has collinear spin, and any other has no spin, even if it's magnetic. A barrier is the distance from the Fermi level to the film's band edge, extrapolated to its outermost cations along the straight line of the electrostatic potential at its middle's atoms, whose slope is the field. In a polar (001) fluorite that line is fitted with a tail from each face, which falls to 31% a plane, so its field is the one that the middle would have without the faces' distortions. The values with HSE06's edges are r²SCAN+rVV10's, moved by HSE06's shift of the edge in the film's bulk, so for one bulk their changes are r²SCAN+rVV10's own. These ideal interfaces miss our marks against measured ones, which are rough, oxidised and full of defects. Our 52 barriers with HSE06's edges are a mean of 0.6 eV (28%) off, counting three that we couldn't calculate as wholly wrong, and their changes between electrodes 0.47 eV (94%), with 71% of signs right. In GaN the Fermi level always came out too near the valence band, by up to 1.2 eV. In our own tests, HSE06 in the whole stack differed from its edges alone by a mean of 0.15 eV, and by up to 0.7 (25%). An electrode twice as thick moved two stacks' barriers by up to 0.07 eV (3%), and Quantum ESPRESSO matched VASP's PBEsol barriers to a mean of 0.01 eV (under 1%). Faces of nearly the same energy can have very different barriers, and the search can miss a lower one. Between HfO₂, Hf₀.₅Zr₀.₅O₂ and ZrO₂ on one electrode, beyond the usual shift between those films, 30% of the barriers differed by over 0.25 eV (14% of their mean), and the worst by 2.5 eV, which can reverse the change on switching. So such a difference may come from the face that was found, and not from the film or electrode."]}, {"quantity": "the electron barrier at the top electrode, with the polarisation pointing towards it, in eV", "methods_and_checks": ["Each is a shorted, periodic stack at 0 K, relaxed in r²SCAN+rVV10 in VASP from one domain, with interfaces that the learned potential PET-MAD proposed. The other methods are single points on that structure. The electrodes are strained onto the film, by amounts and in cells that can differ between members. An alloy is one ordered arrangement. A stack with an electrode of pure Fe, Co or Ni has collinear spin, and any other has no spin, even if it's magnetic. A barrier is the distance from the Fermi level to the film's band edge, extrapolated to its outermost cations along the straight line of the electrostatic potential at its middle's atoms, whose slope is the field. In a polar (001) fluorite that line is fitted with a tail from each face, which falls to 31% a plane, so its field is the one that the middle would have without the faces' distortions. These ideal interfaces miss our marks against measured ones, which are rough, oxidised and full of defects. Our 52 barriers with HSE06's edges are a mean of 0.6 eV (28%) off, counting three that we couldn't calculate as wholly wrong, and their changes between electrodes 0.47 eV (94%), with 71% of signs right. In GaN the Fermi level always came out too near the valence band, by up to 1.2 eV. In our own tests, HSE06 in the whole stack differed from its edges alone by a mean of 0.15 eV, and by up to 0.7 (25%). An electrode twice as thick moved two stacks' barriers by up to 0.07 eV (3%), and Quantum ESPRESSO matched VASP's PBEsol barriers to a mean of 0.01 eV (under 1%). Faces of nearly the same energy can have very different barriers, and the search can miss a lower one. Between HfO₂, Hf₀.₅Zr₀.₅O₂ and ZrO₂ on one electrode, beyond the usual shift between those films, 30% of the barriers differed by over 0.25 eV (14% of their mean), and the worst by 2.5 eV, which can reverse the change on switching. So such a difference may come from the face that was found, and not from the film or electrode."]}, {"quantity": "the electron barrier at the top electrode, with the polarisation pointing away from it, with HSE06's band edges, in eV", "methods_and_checks": ["Each is a shorted, periodic stack at 0 K, relaxed in r²SCAN+rVV10 in VASP from one domain, with interfaces that the learned potential PET-MAD proposed. The other methods are single points on that structure. The electrodes are strained onto the film, by amounts and in cells that can differ between members. An alloy is one ordered arrangement. A stack with an electrode of pure Fe, Co or Ni has collinear spin, and any other has no spin, even if it's magnetic. A barrier is the distance from the Fermi level to the film's band edge, extrapolated to its outermost cations along the straight line of the electrostatic potential at its middle's atoms, whose slope is the field. In a polar (001) fluorite that line is fitted with a tail from each face, which falls to 31% a plane, so its field is the one that the middle would have without the faces' distortions. The values with HSE06's edges are r²SCAN+rVV10's, moved by HSE06's shift of the edge in the film's bulk, so for one bulk their changes are r²SCAN+rVV10's own. These ideal interfaces miss our marks against measured ones, which are rough, oxidised and full of defects. Our 52 barriers with HSE06's edges are a mean of 0.6 eV (28%) off, counting three that we couldn't calculate as wholly wrong, and their changes between electrodes 0.47 eV (94%), with 71% of signs right. In GaN the Fermi level always came out too near the valence band, by up to 1.2 eV. In our own tests, HSE06 in the whole stack differed from its edges alone by a mean of 0.15 eV, and by up to 0.7 (25%). An electrode twice as thick moved two stacks' barriers by up to 0.07 eV (3%), and Quantum ESPRESSO matched VASP's PBEsol barriers to a mean of 0.01 eV (under 1%). Faces of nearly the same energy can have very different barriers, and the search can miss a lower one. Between HfO₂, Hf₀.₅Zr₀.₅O₂ and ZrO₂ on one electrode, beyond the usual shift between those films, 30% of the barriers differed by over 0.25 eV (14% of their mean), and the worst by 2.5 eV, which can reverse the change on switching. So such a difference may come from the face that was found, and not from the film or electrode."], "members": [{"member": "ending in KO", "note": "It has doubts on carriers that may spill into the film in r²SCAN+rVV10.", "HSE06's edges on r²SCAN+rVV10's line-up": 1.04}, {"member": "ending in NbO₂", "note": "It has doubts on the k-mesh. ", "HSE06's edges on r²SCAN+rVV10's line-up": 0.38}]}, {"quantity": "the electron barrier at the top electrode, with the polarisation pointing away from it, in eV", "methods_and_checks": ["Each is a shorted, periodic stack at 0 K, relaxed in r²SCAN+rVV10 in VASP from one domain, with interfaces that the learned potential PET-MAD proposed. The other methods are single points on that structure. The electrodes are strained onto the film, by amounts and in cells that can differ between members. An alloy is one ordered arrangement. A stack with an electrode of pure Fe, Co or Ni has collinear spin, and any other has no spin, even if it's magnetic. A barrier is the distance from the Fermi level to the film's band edge, extrapolated to its outermost cations along the straight line of the electrostatic potential at its middle's atoms, whose slope is the field. In a polar (001) fluorite that line is fitted with a tail from each face, which falls to 31% a plane, so its field is the one that the middle would have without the faces' distortions. These ideal interfaces miss our marks against measured ones, which are rough, oxidised and full of defects. Our 52 barriers with HSE06's edges are a mean of 0.6 eV (28%) off, counting three that we couldn't calculate as wholly wrong, and their changes between electrodes 0.47 eV (94%), with 71% of signs right. In GaN the Fermi level always came out too near the valence band, by up to 1.2 eV. In our own tests, HSE06 in the whole stack differed from its edges alone by a mean of 0.15 eV, and by up to 0.7 (25%). An electrode twice as thick moved two stacks' barriers by up to 0.07 eV (3%), and Quantum ESPRESSO matched VASP's PBEsol barriers to a mean of 0.01 eV (under 1%). Faces of nearly the same energy can have very different barriers, and the search can miss a lower one. Between HfO₂, Hf₀.₅Zr₀.₅O₂ and ZrO₂ on one electrode, beyond the usual shift between those films, 30% of the barriers differed by over 0.25 eV (14% of their mean), and the worst by 2.5 eV, which can reverse the change on switching. So such a difference may come from the face that was found, and not from the film or electrode."], "members": [{"member": "ending in KO", "note": "It has doubts on carriers that may spill into the film in r²SCAN+rVV10.", "r²SCAN+rVV10": 0.81, "PBEsol": 0.59, "RPBE": 0.65, "TASK": 1.03}, {"member": "ending in NbO₂", "note": "It has doubts on the k-mesh. ", "r²SCAN+rVV10": 0.16, "PBEsol": 0.07, "LDA": 0.06, "RPBE": 0.09, "TASK": 0.27}]}, {"quantity": "the upward polarisation in the film's middle, as a share of the bulk's at the same strain, after relaxing from the upward state", "methods_and_checks": ["Each is a shorted, periodic stack at 0 K, relaxed in r²SCAN+rVV10 in VASP from one domain, with interfaces that the learned potential PET-MAD proposed. The other methods are single points on that structure. The electrodes are strained onto the film, by amounts and in cells that can differ between members. An alloy is one ordered arrangement. A stack with an electrode of pure Fe, Co or Ni has collinear spin, and any other has no spin, even if it's magnetic. The barriers' changes on switching also miss our mark. Eight are a mean of 0.7 eV (130%) from measured ones, which is worse than guessing no change. SrRuO₃'s screening length on BaTiO₃ is 2.1 and 3.4 times two measured ones. An electrode twice as thick moved two stacks' changes by 0.05 eV (14 and 10%). Faces of nearly the same energy can have very different barriers, and the search can miss a lower one. Between HfO₂, Hf₀.₅Zr₀.₅O₂ and ZrO₂ on one electrode, beyond the usual shift between those films, 30% of the barriers differed by over 0.25 eV (14% of their mean), and the worst by 2.5 eV, which can reverse the change on switching. So such a difference may come from the face that was found, and not from the film or electrode."], "members": [{"member": "ending in KO", "note": "It has doubts on carriers that may spill into the film in r²SCAN+rVV10.", "r²SCAN+rVV10": 0.84}, {"member": "ending in NbO₂", "note": "It has doubts on the k-mesh. ", "r²SCAN+rVV10": 0.74}]}, {"quantity": "the top electrode's electron barrier with the polarisation pointing away from it, less that with it pointing towards it, in eV", "methods_and_checks": ["Each is a shorted, periodic stack at 0 K, relaxed in r²SCAN+rVV10 in VASP from one domain, with interfaces that the learned potential PET-MAD proposed. The other methods are single points on that structure. The electrodes are strained onto the film, by amounts and in cells that can differ between members. An alloy is one ordered arrangement. A stack with an electrode of pure Fe, Co or Ni has collinear spin, and any other has no spin, even if it's magnetic. A barrier is the distance from the Fermi level to the film's band edge, extrapolated to its outermost cations along the straight line of the electrostatic potential at its middle's atoms, whose slope is the field. In a polar (001) fluorite that line is fitted with a tail from each face, which falls to 31% a plane, so its field is the one that the middle would have without the faces' distortions. A cubic electrode on a perovskite starts from one registry in both polarities, and otherwise each polarity has its own lowest interfaces. A change in their bonding can outweigh the imperfect screening, and reverse the sign. The barriers' changes on switching also miss our mark. Eight are a mean of 0.7 eV (130%) from measured ones, which is worse than guessing no change. SrRuO₃'s screening length on BaTiO₃ is 2.1 and 3.4 times two measured ones. An electrode twice as thick moved two stacks' changes by 0.05 eV (14 and 10%). Faces of nearly the same energy can have very different barriers, and the search can miss a lower one. Between HfO₂, Hf₀.₅Zr₀.₅O₂ and ZrO₂ on one electrode, beyond the usual shift between those films, 30% of the barriers differed by over 0.25 eV (14% of their mean), and the worst by 2.5 eV, which can reverse the change on switching. So such a difference may come from the face that was found, and not from the film or electrode."]}, {"quantity": "the top electrode's effective screening length, in Å", "methods_and_checks": ["Each is a shorted, periodic stack at 0 K, relaxed in r²SCAN+rVV10 in VASP from one domain, with interfaces that the learned potential PET-MAD proposed. The other methods are single points on that structure. The electrodes are strained onto the film, by amounts and in cells that can differ between members. An alloy is one ordered arrangement. A stack with an electrode of pure Fe, Co or Ni has collinear spin, and any other has no spin, even if it's magnetic. A barrier is the distance from the Fermi level to the film's band edge, extrapolated to its outermost cations along the straight line of the electrostatic potential at its middle's atoms, whose slope is the field. In a polar (001) fluorite that line is fitted with a tail from each face, which falls to 31% a plane, so its field is the one that the middle would have without the faces' distortions. The effective screening length is ε₀ times the barrier's change on switching, over the displacement field's. A cubic electrode on a perovskite starts from one registry in both polarities, and otherwise each polarity has its own lowest interfaces. A change in their bonding can outweigh the imperfect screening, and reverse the sign. The barriers' changes on switching also miss our mark. Eight are a mean of 0.7 eV (130%) from measured ones, which is worse than guessing no change. SrRuO₃'s screening length on BaTiO₃ is 2.1 and 3.4 times two measured ones. An electrode twice as thick moved two stacks' changes by 0.05 eV (14 and 10%). Faces of nearly the same energy can have very different barriers, and the search can miss a lower one. Between HfO₂, Hf₀.₅Zr₀.₅O₂ and ZrO₂ on one electrode, beyond the usual shift between those films, 30% of the barriers differed by over 0.25 eV (14% of their mean), and the worst by 2.5 eV, which can reverse the change on switching. So such a difference may come from the face that was found, and not from the film or electrode."]}, {"quantity": "the field along the polarisation, in MV/cm", "methods_and_checks": ["Each is a shorted, periodic stack at 0 K, relaxed in r²SCAN+rVV10 in VASP from one domain, with interfaces that the learned potential PET-MAD proposed. The other methods are single points on that structure. The electrodes are strained onto the film, by amounts and in cells that can differ between members. An alloy is one ordered arrangement. A stack with an electrode of pure Fe, Co or Ni has collinear spin, and any other has no spin, even if it's magnetic. A barrier is the distance from the Fermi level to the film's band edge, extrapolated to its outermost cations along the straight line of the electrostatic potential at its middle's atoms, whose slope is the field. In a polar (001) fluorite that line is fitted with a tail from each face, which falls to 31% a plane, so its field is the one that the middle would have without the faces' distortions. A cubic electrode on a perovskite starts from one registry in both polarities, and otherwise each polarity has its own lowest interfaces. A change in their bonding can outweigh the imperfect screening, and reverse the sign. The barriers' changes on switching also miss our mark. Eight are a mean of 0.7 eV (130%) from measured ones, which is worse than guessing no change. SrRuO₃'s screening length on BaTiO₃ is 2.1 and 3.4 times two measured ones. An electrode twice as thick moved two stacks' changes by 0.05 eV (14 and 10%). Faces of nearly the same energy can have very different barriers, and the search can miss a lower one. Between HfO₂, Hf₀.₅Zr₀.₅O₂ and ZrO₂ on one electrode, beyond the usual shift between those films, 30% of the barriers differed by over 0.25 eV (14% of their mean), and the worst by 2.5 eV, which can reverse the change on switching. So such a difference may come from the face that was found, and not from the film or electrode."]}]}